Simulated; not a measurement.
{"material": "amorphous SiO₂/largely crystalline HfO₂ with an oxide layer of 50% Na and 50% Tc, at 10.9×10¹⁴ cations/cm²", "family": "thinner and thicker dipole layers between amorphous silica and largely crystalline hafnia", "design": {"dopant": "Na", "codopant": "Tc", "share": 50, "cations": 12}, "added_cations_1e14_per_cm2": {"Na": 5.44, "Tc": 5.44}, "method": "Learned potentials made this structure. NEP89 quenched the two films, and PET-MAD relaxed them, and then, with every mass set to 25 u, melted the middle of the stack at 5000 K, held it at 3200 K for 4.5 ps, cooled it to 1400 K in 9 ps and then to 100 K, and relaxed it. r²SCAN at 500 eV (PAW, Γ point, dipole correction) then relaxed it for up to 12 steps, towards 0.12 eV/Å. Atoms tagged 0 stayed where the potentials put them, and those tagged 2 moved as one body. The undoped stacks' and crystalline oxides' values were calculated beforehand in the DFT code, with the same PAW files. A threshold shift is the vacuum step of a blank, which is the same stack with a layer of HfO₂, less this stack's. In trials with Tc alone, at eight cations a cell, no chain of bonds joined the silica to the hafnia in 8 of 11 cells. The shift of such a cell is that of two separate faces with the oxide between them, and not of a bonded gate stack. The blank's layer has as many cations as this one. What HSE06 adds to the blank is taken from a blank with eight. No cell was tested for whether bonds still join the silica to the hafnia.", "check_against_measurements": "At this dose the method failed its check. With La, Al and Y, mean shifts from the blank were 0.37 V off, where predicting no shift gives 0.29, though the three came out in the measured order. From the stack with no layer, which wasn't the check's zero, they were 0.20 V off. The measured values were interpolated or scaled from other doses, and the other elements and quantities are unchecked at this one. No measured shift was compared for Na. No measured shift was compared for Tc.", "limits": "There is no silicon channel, gate metal or fixed charge, and the layer was put at the interface by hand. The potentials have no explicit long-range electrostatics. PET-MAD's energies favour large dipoles more than r²SCAN's do, so it probably exaggerates differences between layers. The slab's free faces can set its gap. The melt's height is fixed by an assumed volume for each oxide, which the added thickness mostly repeats.", "note": "This is one small glass. Its step scatters from glass to glass by 0.6 to 1.2 V, depending on the layer, so only the mean of many is a prediction. A state's shares are as the DFT code divides it among the atoms, and another division would give other shares.", "zero_of_the_shifts": "The blank only adds HfO₂ to HfO₂, which should shift nothing, yet its vacuum step lies 0.41 ± 0.05 V from that of the stack with no layer, for an unknown cause. So the zero of these shifts is unsure by about that much, and those from the blank were mostly more negative than the measured ones.", "r2SCAN": {"vacuum_step_hafnia_less_silica_eV": -1.123, "slab_gap_eV": 1.147, "highest_filled_state_shares": {"Si": 0.05, "O": 0.94, "Hf": 0.0, "Na": 0.01, "Tc": 0.0}, "lowest_empty_state_shares": {"Si": 0.0, "O": 0.48, "Hf": 0.03, "Na": 0.0, "Tc": 0.49}, "threshold_shift_V": -0.49, "largest_force_left_eV_per_angstrom": 0.472, "dopants": {"Na": {"effective_coordination_number": 4.64, "oxygen_bond_angstrom": 2.425, "share_of_its_oxygens_on_Si": 0.24, "share_of_its_oxygens_on_Hf": 0.32}, "Tc": {"effective_coordination_number": 4.08, "oxygen_bond_angstrom": 1.734, "share_of_its_oxygens_on_Si": 0.08, "share_of_its_oxygens_on_Hf": 0.35}}, "Si_O_Si_bridges": 45, "oxygens_on_one_Si": 6, "O_O_bonds": 0}, "structure_from_the_learned_potentials": {"cell_angstrom": [10.5, 10.5, 32.0], "elements": "Si O Si O O Si Si O Si O O O O Si O Si O O O O Si O Si O O Si Si Si O O O O Si O O Si O O O Si O O O Si O Si O O O O O O O Si Si O O O O O O O Si Si Si O Si O O Si O O Hf Hf Hf Hf Hf O O O Hf Hf O Hf Hf O O O O O O Hf O O O O O O Hf Hf O Hf O O O O O O Hf O O O Hf O Hf O Hf Hf O O O O O Hf O Hf O O O O O Hf Hf O Hf Hf O O O O O O O O Na O O Na Tc O Na O O O O O Tc O Na O O O O O Na O O O O Na O O O Tc O O Tc Tc O Tc", "tags": "111100101001000000000101111000010101001010100010101100110001111111110011222122222111221121121212111112121112121222121121221212121221122121112122111111111111111111111111111111111111", "positions_angstrom": [[7.16, 4.764, 9.072], [5.255, 2.676, 12.439], [3.901, 2.094, 16.334], [1.63, 3.527, 14.565], [0.617, 8.298, 5.727], [5.634, 7.336, 8.407], [5.722, 3.961, 11.588], [6.863, 6.361, 8.857], [4.514, 1.441, 13.225], [8.092, 10.269, 7.803], [0.619, 5.64, 5.862], [4.754, 7.954, 9.589], [3.835, 1.949, 5.236], [0.667, 4.243, 6.692], [4.625, 6.351, 7.581], [8.202, 0.136, 6.208], [4.425, 3.103, 7.478], [7.179, 9.641, 5.397], [0.771, 4.534, 8.291], [8.822, 2.155, 8.437], [4.677, 1.736, 8.316], [5.967, 4.058, 9.953], [8.435, 2.931, 7.07], [2.004, 8.765, 9.825], [7.262, 4.125, 12.157], [3.176, 5.882, 11.41], [3.247, 0.962, 10.74], [1.352, 7.004, 6.323], [7.817, 1.752, 6.086], [5.42, 7.312, 5.235], [9.778, 3.491, 6.37], [10.197, 10.328, 10.243], [3.579, 0.453, 5.879], [9.431, 0.204, 12.734], [2.006, 3.444, 6.26], [3.511, 8.554, 10.417], [9.753, 10.49, 5.728], [1.272, 7.04, 7.956], [3.394, 7.5, 11.663], [5.799, 8.831, 5.801], [3.982, 10.018, 10.86], [2.869, 7.014, 5.774], [3.074, 1.411, 12.3], [7.788, 0.97, 8.851], [6.238, 1.427, 8.64], [0.658, 9.84, 6.224], [8.516, 4.556, 9.941], [2.009, 0.063, 5.67], [0.26, 6.279, 10.27], [0.725, 9.852, 7.833], [7.855, 0.602, 10.42], [4.026, 1.774, 14.759], [3.978, 0.544, 7.457], [3.627, 3.347, 6.082], [0.314, 6.03, 11.872], [1.896, 0.846, 9.868], [5.976, 8.555, 7.394], [4.214, 4.76, 5.483], [7.401, 4.099, 7.593], [1.829, 5.546, 12.278], [9.127, 2.321, 20.752], [4.098, 1.966, 9.819], [8.727, 3.93, 11.436], [1.279, 5.873, 9.086], [9.252, 0.744, 11.267], [4.509, 5.065, 11.814], [1.04, 10.042, 9.411], [9.781, 4.86, 12.255], [4.566, 9.791, 5.318], [4.319, 6.324, 5.978], [9.392, 2.432, 11.384], [2.73, 5.668, 9.836], [6.758, 4.385, 25.233], [9.345, 2.632, 26.332], [4.095, 9.634, 26.324], [2.512, 8.026, 21.379], [9.348, 9.631, 26.329], [8.198, 0.885, 26.757], [5.349, 6.133, 24.749], [2.627, 6.134, 24.944], [1.511, 4.385, 25.236], [2.586, 4.317, 21.298], [2.956, 3.93, 19.345], [10.299, 2.62, 22.413], [9.344, 6.13, 26.331], [5.389, 4.388, 26.708], [3.664, 9.012, 19.796], [3.396, 2.518, 22.182], [0.139, 7.887, 26.698], [1.181, 7.927, 23.103], [3.256, 9.704, 22.498], [1.512, 7.885, 25.228], [2.725, 5.903, 15.069], [8.197, 4.385, 26.76], [8.578, 9.656, 21.348], [0.138, 4.38, 26.706], [8.072, 6.954, 13.907], [1.203, 0.901, 23.017], [1.763, 2.526, 18.724], [4.92, 0.194, 19.117], [1.232, 2.623, 20.838], [6.76, 7.88, 25.23], [1.132, 9.649, 21.049], [2.624, 2.637, 24.948], [6.392, 0.874, 23.016], [5.353, 8.968, 18.104], [6.888, 0.484, 19.389], [0.1, 2.627, 24.75], [5.349, 2.797, 22.555], [7.879, 6.131, 24.938], [1.463, 6.109, 21.232], [5.346, 2.643, 24.748], [6.762, 0.885, 25.23], [2.624, 9.635, 24.936], [2.613, 0.79, 21.429], [5.388, 0.886, 26.697], [7.663, 1.128, 21.153], [5.235, 9.509, 22.572], [8.198, 7.878, 26.757], [6.543, 4.358, 23.198], [7.874, 2.636, 24.943], [2.948, 7.888, 26.755], [9.191, 0.949, 22.828], [4.095, 2.636, 26.334], [3.5, 7.155, 17.267], [1.509, 0.884, 25.23], [6.427, 2.748, 20.958], [2.948, 0.883, 26.755], [3.383, 6.697, 19.923], [0.097, 9.636, 24.744], [5.389, 7.885, 26.701], [10.338, 9.74, 22.596], [5.696, 6.153, 22.654], [2.948, 4.388, 26.765], [4.097, 6.135, 26.334], [0.074, 6.0, 22.677], [5.347, 9.63, 24.741], [4.242, 7.523, 22.334], [6.634, 7.976, 23.167], [4.426, 4.765, 21.883], [0.104, 6.13, 24.751], [9.412, 4.464, 22.342], [0.138, 0.88, 26.704], [7.871, 9.632, 24.948], [0.836, 1.516, 13.461], [5.335, 0.115, 13.287], [5.684, 6.376, 18.753], [7.476, 10.426, 13.987], [4.381, 7.485, 18.661], [6.822, 8.71, 15.639], [4.018, 8.804, 13.611], [7.665, 3.496, 18.102], [9.398, 9.305, 14.937], [10.435, 7.481, 12.543], [1.454, 9.555, 13.886], [9.322, 7.526, 22.007], [8.802, 2.613, 17.174], [8.129, 1.148, 16.612], [7.568, 9.567, 17.601], [1.377, 4.312, 23.08], [2.853, 1.025, 19.376], [8.392, 7.836, 19.267], [6.838, 5.934, 16.192], [6.307, 8.798, 20.812], [8.034, 4.285, 20.521], [5.273, 6.967, 14.11], [9.226, 3.508, 15.816], [4.88, 1.444, 17.418], [7.143, 6.318, 21.178], [5.329, 4.031, 18.462], [0.626, 7.355, 15.185], [1.361, 4.626, 17.124], [4.065, 3.797, 16.314], [0.116, 8.502, 14.087], [10.258, 2.318, 18.131], [2.359, 2.028, 16.829], [7.887, 7.963, 20.858], [2.393, 4.434, 15.777], [4.758, 0.541, 21.127], [6.75, 7.114, 14.972]]}, "structure_after_r2SCAN": {"cell_angstrom": [10.5, 10.5, 32.0], "elements": "Si O Si O O Si Si O Si O O O O Si O Si O O O O Si O Si O O Si Si Si O O O O Si O O Si O O O Si O O O Si O Si O O O O O O O Si Si O O O O O O O Si Si Si O Si O O Si O O Hf Hf Hf Hf Hf O O O Hf Hf O Hf Hf O O O O O O Hf O O O O O O Hf Hf O Hf O O O O O O Hf O O O Hf O Hf O Hf Hf O O O O O Hf O Hf O O O O O Hf Hf O Hf Hf O O O O O O O O Na O O Na Tc O Na O O O O O Tc O Na O O O O O Na O O O O Na O O O Tc O O Tc Tc O Tc", "tags": "111100101001000000000101111000010101001010100010101100110001111111110011222122222111221121121212111112121112121222121121221212121221122121112122111111111111111111111111111111111111", "positions_angstrom": [[7.178, 4.776, 9.056], [5.32, 2.588, 12.264], [3.935, 2.695, 16.055], [1.42, 3.846, 14.298], [0.617, 8.298, 5.727], [5.634, 7.336, 8.407], [5.749, 3.942, 11.522], [6.863, 6.361, 8.857], [4.492, 1.488, 13.145], [8.092, 10.269, 7.803], [0.619, 5.64, 5.862], [4.766, 7.965, 9.592], [3.835, 1.949, 5.236], [0.667, 4.243, 6.692], [4.625, 6.351, 7.581], [8.202, 0.136, 6.208], [4.425, 3.103, 7.478], [7.179, 9.641, 5.397], [0.771, 4.534, 8.291], [8.822, 2.155, 8.437], [4.677, 1.736, 8.316], [5.99, 4.041, 9.903], [8.435, 2.931, 7.07], [2.012, 8.762, 9.83], [7.273, 4.134, 12.12], [3.202, 5.859, 11.357], [3.224, 0.969, 10.71], [1.352, 7.004, 6.323], [7.817, 1.752, 6.086], [5.42, 7.312, 5.235], [9.778, 3.491, 6.37], [10.204, 10.311, 10.256], [3.579, 0.453, 5.879], [9.404, 0.274, 12.724], [2.006, 3.444, 6.26], [3.521, 8.553, 10.428], [9.753, 10.49, 5.728], [1.272, 7.04, 7.956], [3.404, 7.474, 11.653], [5.799, 8.831, 5.801], [3.966, 10.032, 10.858], [2.869, 7.014, 5.774], [3.04, 1.454, 12.258], [7.788, 0.97, 8.851], [6.238, 1.427, 8.64], [0.658, 9.84, 6.224], [8.536, 4.592, 9.918], [2.009, 0.063, 5.67], [0.291, 6.31, 10.29], [0.725, 9.852, 7.833], [7.859, 0.593, 10.413], [4.087, 2.129, 14.582], [3.978, 0.544, 7.457], [3.627, 3.347, 6.082], [0.353, 6.001, 11.884], [1.881, 0.846, 9.84], [5.976, 8.555, 7.394], [4.214, 4.76, 5.483], [7.401, 4.099, 7.593], [1.866, 5.466, 12.202], [9.128, 2.886, 20.364], [4.08, 1.972, 9.8], [8.742, 3.942, 11.4], [1.281, 5.875, 9.083], [9.262, 0.768, 11.242], [4.53, 5.03, 11.767], [1.039, 10.026, 9.41], [9.79, 4.853, 12.24], [4.566, 9.791, 5.318], [4.319, 6.324, 5.978], [9.396, 2.45, 11.303], [2.755, 5.668, 9.786], [6.679, 4.963, 24.817], [9.266, 3.21, 25.916], [4.016, 10.212, 25.909], [2.423, 8.642, 20.869], [9.268, 10.209, 25.913], [8.12, 1.463, 26.341], [5.27, 6.71, 24.333], [2.548, 6.712, 24.528], [1.432, 4.963, 24.82], [2.558, 4.82, 20.949], [2.873, 4.585, 18.986], [10.254, 3.212, 22.037], [9.266, 6.708, 25.915], [5.31, 4.965, 26.292], [3.691, 9.755, 19.446], [3.348, 3.069, 21.843], [0.06, 8.465, 26.282], [1.086, 8.537, 22.649], [3.204, 10.244, 22.104], [1.433, 8.463, 24.812], [2.465, 6.287, 14.764], [8.118, 4.963, 26.344], [8.566, 10.181, 21.006], [0.059, 4.958, 26.29], [8.371, 6.958, 14.148], [1.157, 1.48, 22.612], [1.686, 3.16, 18.383], [4.947, 0.932, 18.775], [1.195, 3.186, 20.458], [6.682, 8.458, 24.814], [1.084, 10.28, 20.624], [2.545, 3.215, 24.532], [6.377, 1.426, 22.625], [5.111, 9.843, 17.551], [6.927, 1.032, 19.025], [0.021, 3.205, 24.334], [5.318, 3.333, 22.143], [7.8, 6.708, 24.522], [1.592, 6.67, 20.895], [5.267, 3.221, 24.333], [6.683, 1.462, 24.814], [2.545, 10.213, 24.521], [2.583, 1.357, 21.025], [5.309, 1.464, 26.281], [7.683, 1.683, 20.787], [5.169, 10.085, 22.159], [8.119, 8.455, 26.341], [6.486, 4.936, 22.774], [7.795, 3.214, 24.527], [2.869, 8.466, 26.339], [9.148, 1.545, 22.465], [4.016, 3.214, 25.918], [3.258, 8.442, 16.367], [1.43, 1.462, 24.814], [6.43, 3.275, 20.572], [2.869, 1.461, 26.34], [2.521, 7.858, 18.876], [0.018, 10.214, 24.328], [5.31, 8.463, 26.285], [10.318, 10.352, 22.205], [5.614, 6.706, 22.22], [2.869, 4.966, 26.349], [4.018, 6.713, 25.918], [0.084, 6.575, 22.258], [5.268, 10.208, 24.326], [4.22, 8.067, 21.659], [6.557, 8.524, 22.726], [4.407, 5.298, 21.424], [0.025, 6.708, 24.335], [9.393, 5.067, 21.905], [0.059, 1.458, 26.288], [7.792, 10.21, 24.532], [0.835, 1.392, 13.487], [5.191, 0.113, 13.366], [5.036, 7.187, 18.148], [7.387, 10.489, 13.793], [3.919, 8.449, 17.937], [6.727, 8.624, 15.587], [3.983, 8.718, 13.917], [7.638, 3.884, 17.848], [9.193, 9.364, 14.905], [10.54, 7.379, 12.714], [1.282, 9.4, 14.103], [9.238, 7.957, 21.506], [8.725, 3.04, 16.838], [8.062, 1.586, 16.227], [7.486, 10.032, 17.258], [1.31, 4.866, 22.689], [2.865, 1.708, 19.006], [8.339, 8.424, 18.869], [6.667, 5.854, 16.095], [6.301, 9.438, 20.387], [7.994, 4.834, 20.128], [5.583, 6.927, 13.757], [9.094, 4.022, 15.528], [4.947, 2.287, 17.205], [6.988, 6.884, 20.652], [5.309, 4.832, 17.882], [0.298, 7.375, 15.588], [1.223, 4.98, 16.858], [3.987, 4.375, 15.833], [-0.069, 8.372, 14.303], [10.215, 2.699, 17.727], [2.373, 2.633, 16.5], [7.808, 8.504, 20.46], [2.203, 4.785, 15.456], [4.727, 1.176, 20.809], [6.834, 7.054, 14.902]]}, "run_times": ["melt and quench of 2 cells with the learned potential PET-MAD, 64 runs (180 atoms): 3,535 to 6,091 s each on 4 vCPUs (AMD EPYC).", "r²SCAN relaxation, 128 runs (180 atoms): 208 to 1,401 s each on 16 vCPUs (AMD EPYC, Intel Xeon).", "HSE06 single point (180 atoms): 2,008 s on 16 vCPUs (AMD EPYC)."]}